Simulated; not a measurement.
{"material": "amorphous SiO₂/largely crystalline HfO₂ with an oxide layer of 50% Ca and 50% Ga", "family": "dipole layers between amorphous silica and largely crystalline hafnia", "design": {"dopant": "Ca", "codopant": "Ga", "share": 50}, "added_cations_1e14_per_cm2": {"Ca": 3.63, "Ga": 3.63}, "method": "Learned potentials made this structure. NEP89 quenched the two films, and PET-MAD relaxed them, and then, with every mass set to 25 u, melted the middle of the stack at 5000 K, held it at 3200 K for 4.5 ps, cooled it to 1400 K in 9 ps and then to 100 K, and relaxed it. r²SCAN at 500 eV (PAW, Γ point, dipole correction) then relaxed it for up to 12 steps, towards 0.12 eV/Å. Atoms tagged 0 stayed where the potentials put them, and those tagged 2 moved as one body. The undoped stacks' and crystalline oxides' values were calculated beforehand in the DFT code, with the same PAW files. A threshold shift is the vacuum step of a blank, which is the same stack with a layer of HfO₂, less this stack's.", "check_against_measurements": "This method missed its check: for six elements, differences between mean shifts were 0.32 V off, where 0.25 was allowed and predicting no change gives 0.44. That supports a large change's direction, and not its size. The other quantities are unchecked. No measured shift was compared for Ca. No measured shift was compared for Ga.", "limits": "There is no silicon channel, gate metal or fixed charge, and the layer was put at the interface by hand. The potentials have no explicit long-range electrostatics. PET-MAD's energies favour large dipoles more than r²SCAN's do, so it probably exaggerates differences between layers. The slab's free faces can set its gap. The melt's height is fixed by an assumed volume for each oxide, which the added thickness mostly repeats.", "note": "This is one small glass. Its step scatters from glass to glass by 0.6 to 1.2 V, depending on the layer, so only the mean of many is a prediction. A state's shares are as the DFT code divides it among the atoms, and another division would give other shares.", "zero_of_the_shifts": "The blank only adds HfO₂ to HfO₂, which should shift nothing, yet its vacuum step lies 0.26 ± 0.05 V from that of the stack with no layer, for an unknown cause. So the zero of these shifts is unsure by about that much, and those from the blank were mostly more negative than the measured ones.", "threshold_shift_of_all_cells_V": {"mean": -0.454, "standard_error": 0.081, "cells": 127, "mean_from_the_stack_with_no_layer": -0.193}, "r2SCAN": {"vacuum_step_hafnia_less_silica_eV": -2.087, "slab_gap_eV": 3.179, "highest_filled_state_shares": {"O": 0.94, "Si": 0.04, "Hf": 0.0, "Ga": 0.0, "Ca": 0.01}, "lowest_empty_state_shares": {"O": 0.44, "Si": 0.01, "Hf": 0.55, "Ga": 0.0, "Ca": 0.0}, "threshold_shift_V": 0.31, "largest_force_left_eV_per_angstrom": 0.051, "dopants": {"Ca": {"effective_coordination_number": 4.82, "oxygen_bond_angstrom": 2.356, "share_of_its_oxygens_on_Si": 0.9, "share_of_its_oxygens_on_Hf": 0.35}, "Ga": {"effective_coordination_number": 3.86, "oxygen_bond_angstrom": 1.851, "share_of_its_oxygens_on_Si": 0.73, "share_of_its_oxygens_on_Hf": 0.4}}, "Si_O_Si_bridges": 36, "oxygens_on_one_Si": 24, "O_O_bonds": 0}, "structure_from_the_learned_potentials": {"cell_angstrom": [10.5, 10.5, 29.0], "elements": "O O Si O Si Si Si O O O O Si O O O O O O O Si O Si O Si O Si Si O O Si O Si O O O O O Si O O Si O Si Si O O Si O O O O Si Si O O O Si O Si O O O O O O O O Si O Si Si O O O O O Hf O O Hf Hf Hf O O Hf O O O O O Hf O O Hf Hf Hf Hf O O O O O Hf O Hf O O O Hf O O O O O O O Hf Hf Hf Hf Hf O Hf Hf O O O O O O Hf O O Hf O O O Hf O O Hf O O O O O O O O O Ga Ca Ca Ga O O O Ca Ga Ca O Ga", "tags": "101011100100100101101010100100100100001110111010000001001110011101100010112121111111211222211212121111211221211222221111112121111111211112211111111111111111111111", "positions_angstrom": [[3.432, 1.354, 10.051], [4.858, 1.587, 7.677], [5.149, 7.077, 9.502], [4.294, 5.002, 6.755], [8.129, 2.838, 16.295], [1.33, 5.863, 13.194], [2.96, 0.482, 14.024], [9.667, 4.363, 6.159], [8.791, 8.791, 8.303], [5.711, 0.833, 17.954], [9.619, 6.216, 7.823], [8.195, 3.984, 6.78], [4.556, 6.522, 10.84], [8.882, 0.385, 5.208], [7.023, 5.058, 6.424], [8.367, 2.514, 10.737], [2.601, 3.229, 5.943], [0.149, 5.6, 12.09], [6.202, 3.84, 10.259], [2.325, 1.642, 6.044], [8.009, 7.19, 14.81], [7.65, 1.052, 6.054], [1.015, 4.924, 14.508], [9.894, 7.629, 8.559], [4.298, 9.672, 11.195], [5.708, 5.776, 7.012], [1.197, 8.036, 6.283], [6.295, 1.682, 13.491], [0.794, 8.129, 7.881], [0.125, 5.529, 6.729], [6.109, 8.382, 9.844], [8.999, 10.402, 8.308], [2.305, 1.253, 7.647], [4.039, 6.734, 15.209], [0.942, 1.291, 5.302], [7.701, 0.554, 7.606], [5.988, 5.991, 8.599], [3.509, 1.893, 8.554], [6.709, 0.305, 10.765], [6.265, 8.8, 12.536], [5.04, 5.578, 14.604], [0.524, 9.231, 5.431], [5.916, 9.426, 11.082], [3.074, 0.264, 11.202], [8.406, 4.346, 17.014], [8.339, 3.732, 8.377], [9.176, 7.897, 15.643], [3.242, 3.494, 8.564], [4.696, 9.592, 7.12], [5.389, 7.23, 6.35], [7.774, 2.646, 6.001], [4.857, 0.524, 6.419], [4.173, 8.086, 7.028], [8.55, 5.13, 10.541], [3.883, 7.493, 8.521], [3.593, 0.827, 5.435], [7.736, 3.821, 9.937], [3.192, 9.385, 14.144], [9.451, 6.237, 11.23], [1.544, 5.079, 7.389], [6.196, 0.616, 5.52], [1.7, 9.997, 11.23], [2.769, 5.603, 12.591], [10.109, 7.338, 10.147], [0.556, 6.672, 5.662], [9.184, 0.211, 9.917], [8.64, 7.32, 12.117], [10.387, 0.167, 5.788], [2.803, 8.039, 6.167], [2.924, 4.26, 7.158], [8.176, 0.962, 11.026], [10.269, 0.291, 7.398], [10.139, 9.773, 18.313], [8.567, 0.959, 20.973], [6.183, 4.473, 21.968], [8.399, 7.954, 17.131], [1.909, 6.219, 22.945], [5.113, 6.224, 20.57], [0.105, 7.133, 16.001], [1.836, 6.36, 19.197], [6.932, 6.084, 17.304], [3.688, 0.726, 17.135], [2.707, 4.512, 19.405], [8.587, 8.026, 20.973], [9.594, 0.97, 22.723], [1.377, 0.456, 14.485], [0.784, 0.932, 19.795], [6.182, 0.972, 21.975], [8.38, 2.72, 23.07], [3.238, 7.971, 22.906], [7.071, 6.225, 21.35], [3.821, 2.719, 17.646], [1.673, 1.208, 17.308], [1.909, 9.716, 22.948], [4.189, 7.992, 21.076], [7.072, 2.722, 21.35], [1.847, 2.661, 18.786], [8.378, 6.215, 23.065], [5.816, 7.698, 17.591], [8.903, 1.772, 17.253], [0.752, 8.074, 19.737], [3.306, 7.936, 19.063], [9.596, 4.471, 22.71], [2.347, 6.367, 17.243], [5.697, 2.893, 18.276], [3.234, 0.968, 22.896], [0.157, 2.713, 22.007], [6.484, 2.728, 16.266], [7.072, 9.722, 21.353], [8.568, 4.513, 20.981], [2.685, 6.311, 21.109], [8.377, 9.716, 23.076], [0.156, 6.218, 22.009], [0.156, 9.716, 22.018], [6.181, 7.972, 21.977], [0.869, 4.466, 23.783], [4.06, 4.497, 21.029], [4.113, 0.908, 21.063], [6.654, 9.688, 17.254], [9.076, 4.444, 18.998], [3.861, 7.776, 16.99], [8.751, 2.466, 14.847], [9.594, 7.971, 22.719], [9.302, 8.01, 19.055], [3.236, 4.472, 22.895], [2.241, 9.168, 16.918], [5.126, 2.728, 20.321], [2.661, 9.683, 21.07], [5.719, 6.185, 13.247], [1.039, 3.852, 17.14], [1.31, 8.893, 15.048], [5.169, 9.704, 20.521], [0.868, 0.971, 23.792], [9.373, 1.038, 19.075], [7.403, 10.322, 15.586], [5.823, 4.843, 18.314], [10.339, 3.01, 19.265], [1.908, 2.718, 22.943], [0.867, 7.965, 23.79], [7.728, 9.708, 19.178], [1.623, 9.791, 19.038], [7.84, 6.308, 19.258], [7.594, 2.765, 19.337], [2.717, 2.632, 21.057], [9.825, 9.224, 14.946], [3.267, 0.673, 19.157], [10.348, 6.0, 18.745], [3.806, 1.404, 15.12], [1.29, 7.521, 13.549], [8.726, 0.457, 12.496], [7.803, 0.894, 14.109], [3.765, 7.671, 12.629], [10.254, 9.242, 11.775], [5.324, 2.543, 14.685], [6.186, 5.352, 15.684], [4.501, 4.088, 14.194], [3.249, 1.157, 12.59], [0.534, 2.288, 15.581], [7.163, 7.34, 13.182], [4.568, 4.464, 11.601], [4.718, 9.571, 16.512], [1.071, 5.448, 16.248]]}, "structure_after_r2SCAN": {"cell_angstrom": [10.5, 10.5, 29.0], "elements": "O O Si O Si Si Si O O O O Si O O O O O O O Si O Si O Si O Si Si O O Si O Si O O O O O Si O O Si O Si Si O O Si O O O O Si Si O O O Si O Si O O O O O O O O Si O Si Si O O O O O Hf O O Hf Hf Hf O O Hf O O O O O Hf O O Hf Hf Hf Hf O O O O O Hf O Hf O O O Hf O O O O O O O Hf Hf Hf Hf Hf O Hf Hf O O O O O O Hf O O Hf O O O Hf O O Hf O O O O O O O O O Ga Ca Ca Ga O O O Ca Ga Ca O Ga", "tags": "101011100100100101101010100100100100001110111010000001001110011101100010112121111111211222211212121111211221211222221111112121111111211112211111111111111111111111", "positions_angstrom": [[3.444, 1.341, 10.043], [4.858, 1.587, 7.677], [5.147, 7.068, 9.494], [4.294, 5.002, 6.755], [8.188, 2.761, 16.218], [1.344, 5.806, 13.155], [2.996, 0.426, 13.974], [9.667, 4.363, 6.159], [8.791, 8.791, 8.303], [5.766, 0.748, 17.874], [9.619, 6.216, 7.823], [8.195, 3.984, 6.78], [4.547, 6.491, 10.819], [8.882, 0.385, 5.208], [7.023, 5.058, 6.424], [8.369, 2.508, 10.74], [2.601, 3.229, 5.943], [0.154, 5.564, 12.059], [6.194, 3.798, 10.216], [2.325, 1.642, 6.044], [8.022, 7.162, 14.764], [7.65, 1.052, 6.054], [1.005, 4.874, 14.467], [9.894, 7.629, 8.559], [4.311, 9.636, 11.164], [5.708, 5.776, 7.012], [1.197, 8.036, 6.283], [6.342, 1.588, 13.441], [0.794, 8.129, 7.881], [0.125, 5.529, 6.729], [6.128, 8.35, 9.846], [8.999, 10.402, 8.308], [2.305, 1.253, 7.647], [4.107, 6.648, 15.16], [0.942, 1.291, 5.302], [7.701, 0.554, 7.606], [5.988, 5.991, 8.599], [3.509, 1.893, 8.554], [6.723, 0.282, 10.75], [6.278, 8.781, 12.525], [5.104, 5.499, 14.536], [0.524, 9.231, 5.431], [5.93, 9.405, 11.069], [3.092, 0.228, 11.167], [8.476, 4.266, 16.922], [8.339, 3.732, 8.377], [9.204, 7.864, 15.576], [3.242, 3.494, 8.564], [4.696, 9.592, 7.12], [5.389, 7.23, 6.35], [7.774, 2.646, 6.001], [4.857, 0.524, 6.419], [4.173, 8.086, 7.028], [8.526, 5.124, 10.546], [3.883, 7.493, 8.521], [3.593, 0.827, 5.435], [7.736, 3.807, 9.927], [3.225, 9.328, 14.105], [9.457, 6.219, 11.209], [1.544, 5.079, 7.389], [6.196, 0.616, 5.52], [1.717, 9.965, 11.206], [2.781, 5.522, 12.566], [10.124, 7.323, 10.139], [0.556, 6.672, 5.662], [9.198, 0.217, 9.907], [8.67, 7.314, 12.103], [10.387, 0.167, 5.788], [2.803, 8.039, 6.167], [2.924, 4.26, 7.158], [8.181, 0.952, 11.01], [10.269, 0.291, 7.398], [10.205, 9.672, 18.243], [8.639, 0.873, 20.886], [6.254, 4.371, 21.88], [8.445, 7.899, 17.071], [1.979, 6.118, 22.857], [5.187, 6.122, 20.492], [0.126, 7.1, 15.955], [1.896, 6.26, 19.12], [6.996, 6.0, 17.218], [3.737, 0.632, 17.061], [2.785, 4.43, 19.323], [8.66, 7.918, 20.889], [9.664, 0.869, 22.634], [1.418, 0.404, 14.438], [0.847, 0.838, 19.722], [6.252, 0.871, 21.887], [8.45, 2.619, 22.981], [3.309, 7.869, 22.818], [7.142, 6.124, 21.262], [3.869, 2.629, 17.596], [1.725, 1.164, 17.226], [1.979, 9.615, 22.86], [4.26, 7.89, 20.994], [7.143, 2.62, 21.262], [1.901, 2.594, 18.696], [8.448, 6.113, 22.977], [5.865, 7.595, 17.525], [8.966, 1.704, 17.184], [0.814, 7.97, 19.674], [3.378, 7.815, 18.994], [9.666, 4.369, 22.622], [2.375, 6.315, 17.165], [5.744, 2.804, 18.19], [3.305, 0.867, 22.808], [0.228, 2.611, 21.918], [6.544, 2.644, 16.195], [7.143, 9.621, 21.265], [8.641, 4.409, 20.898], [2.756, 6.206, 21.033], [8.448, 9.615, 22.987], [0.227, 6.117, 21.921], [0.226, 9.615, 21.93], [6.252, 7.871, 21.888], [0.939, 4.364, 23.694], [4.132, 4.399, 20.947], [4.182, 0.809, 20.972], [6.701, 9.596, 17.189], [9.133, 4.339, 18.909], [3.925, 7.696, 16.926], [8.812, 2.388, 14.776], [9.664, 7.869, 22.63], [9.375, 7.902, 18.978], [3.307, 4.371, 22.806], [2.302, 9.114, 16.865], [5.192, 2.626, 20.244], [2.732, 9.577, 20.991], [5.754, 6.126, 13.177], [1.095, 3.804, 17.085], [1.348, 8.843, 15.007], [5.238, 9.602, 20.442], [0.939, 0.869, 23.704], [9.444, 0.944, 18.99], [7.459, 10.24, 15.537], [5.876, 4.754, 18.213], [10.402, 2.923, 19.197], [1.978, 2.616, 22.855], [0.938, 7.864, 23.702], [7.784, 9.616, 19.12], [1.681, 9.692, 18.982], [7.898, 6.203, 19.178], [7.647, 2.689, 19.255], [2.782, 2.532, 20.97], [9.863, 9.177, 14.864], [3.337, 0.536, 19.074], [10.405, 5.905, 18.67], [3.857, 1.337, 15.064], [1.34, 7.456, 13.521], [8.754, 0.418, 12.458], [7.851, 0.817, 14.069], [3.776, 7.604, 12.599], [10.264, 9.235, 11.752], [5.373, 2.472, 14.61], [6.274, 5.268, 15.589], [4.549, 4.015, 14.132], [3.281, 1.115, 12.554], [0.599, 2.267, 15.488], [7.174, 7.307, 13.134], [4.547, 4.41, 11.52], [4.779, 9.479, 16.441], [1.08, 5.406, 16.2]]}, "run_times": ["melt and quench of 2 cells with the learned potential PET-MAD, 64 runs (162 atoms): 1,924 to 5,153 s each on 4 vCPUs (AMD EPYC, Intel Xeon).", "r²SCAN relaxation, 127 runs (162 atoms): 104 to 951 s each on 16 vCPUs (AMD EPYC, Intel Xeon).", "HSE06 single point, 4 runs (162 atoms): 453 to 1,264 s each on 16 vCPUs (AMD EPYC, Intel Xeon)."]}